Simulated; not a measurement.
{"material": "amorphous SiO₂/largely crystalline HfO₂ with an oxide layer of 50% B and 50% Ba, at 10.9×10¹⁴ cations/cm²", "family": "thinner and thicker dipole layers between amorphous silica and largely crystalline hafnia", "design": {"dopant": "B", "codopant": "Ba", "share": 50, "cations": 12}, "added_cations_1e14_per_cm2": {"B": 5.44, "Ba": 5.44}, "method": "Learned potentials made this structure. NEP89 quenched the two films, and PET-MAD relaxed them, and then, with every mass set to 25 u, melted the middle of the stack at 5000 K, held it at 3200 K for 4.5 ps, cooled it to 1400 K in 9 ps and then to 100 K, and relaxed it. r²SCAN at 500 eV (PAW, Γ point, dipole correction) then relaxed it for up to 12 steps, towards 0.12 eV/Å. Atoms tagged 0 stayed where the potentials put them, and those tagged 2 moved as one body. The undoped stacks' and crystalline oxides' values were calculated beforehand in the DFT code, with the same PAW files. A threshold shift is the vacuum step of a blank, which is the same stack with a layer of HfO₂, less this stack's. The blank's layer has as many cations as this one. What HSE06 adds to the blank is taken from a blank with eight. No cell was tested for whether bonds still join the silica to the hafnia.", "check_against_measurements": "At this dose the method failed its check. With La, Al and Y, mean shifts from the blank were 0.37 V off, where predicting no shift gives 0.29, though the three came out in the measured order. From the stack with no layer, which wasn't the check's zero, they were 0.20 V off. The measured values were interpolated or scaled from other doses, and the other elements and quantities are unchecked at this one. No measured shift was compared for B. No measured shift was compared for Ba.", "limits": "There is no silicon channel, gate metal or fixed charge, and the layer was put at the interface by hand. The potentials have no explicit long-range electrostatics. PET-MAD's energies favour large dipoles more than r²SCAN's do, so it probably exaggerates differences between layers. The slab's free faces can set its gap. The melt's height is fixed by an assumed volume for each oxide, which the added thickness mostly repeats.", "note": "This is one small glass. Its step scatters from glass to glass by 0.6 to 1.2 V, depending on the layer, so only the mean of many is a prediction. A state's shares are as the DFT code divides it among the atoms, and another division would give other shares.", "zero_of_the_shifts": "The blank only adds HfO₂ to HfO₂, which should shift nothing, yet its vacuum step lies 0.41 ± 0.05 V from that of the stack with no layer, for an unknown cause. So the zero of these shifts is unsure by about that much, and those from the blank were mostly more negative than the measured ones.", "threshold_shift_of_all_cells_V": {"mean": -1.171, "standard_error": 0.091, "cells": 126, "mean_from_the_stack_with_no_layer": -0.758}, "r2SCAN": {"vacuum_step_hafnia_less_silica_eV": -1.218, "slab_gap_eV": 3.962, "highest_filled_state_shares": {"O": 0.95, "Si": 0.03, "Hf": 0.01, "Ba": 0.01, "B": 0.0}, "lowest_empty_state_shares": {"O": 0.4, "Si": 0.0, "Hf": 0.59, "Ba": 0.0, "B": 0.0}, "threshold_shift_V": -0.759, "largest_force_left_eV_per_angstrom": 0.055, "dopants": {"B": {"effective_coordination_number": 2.97, "oxygen_bond_angstrom": 1.376, "share_of_its_oxygens_on_Si": 0.17, "share_of_its_oxygens_on_Hf": 0.78}, "Ba": {"effective_coordination_number": 6.02, "oxygen_bond_angstrom": 2.765, "share_of_its_oxygens_on_Si": 0.21, "share_of_its_oxygens_on_Hf": 0.79}}, "Si_O_Si_bridges": 43, "oxygens_on_one_Si": 10, "O_O_bonds": 0}, "structure_from_the_learned_potentials": {"cell_angstrom": [10.5, 10.5, 31.0], "elements": "O O Si O Si O O O O O Si Si O O O O O O O Si O O Si O O O O O Si O O O O Si O Si O Si O O Si O O O Si O O O Si O Si Si Si Si Si O O O O O O O O O Si Si Si Si O Si O Si Hf O O O Hf Hf O O O O O O Hf Hf O O O O O O O O O O O O O O O Hf Hf O O Hf Hf O O Hf Hf O O O Hf O O Hf Hf Hf O Hf O O O O O Hf O O Hf Hf O Hf O O O O Hf Hf O O Hf Hf O Ba O O Ba B B O Ba O O O O Ba B O B Ba O O B O O O B O Ba", "tags": "000100110111100000111011001101010000010101100100101111111100111110000000112212212121222121111221222222112111122221221122112121122211211112121112111111111111111111111111111", "positions_angstrom": [[3.497, 2.172, 6.51], [4.709, 10.22, 8.837], [0.591, 2.062, 8.872], [7.372, 2.534, 9.576], [2.102, 1.363, 6.52], [1.678, 7.81, 5.412], [1.294, 2.144, 10.32], [2.108, 3.35, 14.553], [9.574, 1.588, 8.528], [8.858, 0.753, 10.777], [6.029, 3.402, 9.447], [10.29, 4.748, 11.705], [5.475, 3.797, 10.911], [1.025, 2.388, 5.855], [9.637, 4.157, 6.603], [4.038, 8.484, 6.064], [7.383, 0.137, 8.479], [5.687, 0.768, 6.67], [5.058, 0.583, 11.523], [2.375, 4.705, 13.636], [10.396, 5.676, 10.344], [10.448, 8.305, 9.145], [4.29, 10.148, 10.409], [9.783, 3.187, 11.523], [1.365, 6.654, 7.793], [8.922, 6.267, 8.224], [8.338, 7.173, 10.689], [2.308, 7.709, 10.063], [2.509, 8.99, 6.17], [9.902, 2.182, 15.507], [2.26, 10.498, 5.645], [2.701, 10.43, 10.628], [4.19, 7.248, 8.441], [8.236, 1.189, 9.347], [9.948, 6.637, 5.877], [6.011, 10.142, 7.811], [7.526, 5.428, 6.183], [3.888, 7.378, 10.023], [5.747, 3.474, 6.585], [8.038, 7.744, 13.315], [4.978, 2.168, 7.125], [9.092, 5.461, 12.58], [1.232, 4.733, 12.432], [4.911, 2.234, 8.768], [9.001, 5.64, 6.732], [6.414, 5.883, 12.269], [5.216, 6.1, 6.545], [1.629, 1.094, 8.069], [9.678, 1.597, 11.917], [0.963, 3.523, 8.232], [5.03, 5.098, 11.815], [9.536, 6.884, 9.598], [5.724, 2.127, 15.151], [1.967, 1.158, 11.404], [7.942, 6.6, 12.211], [4.234, 6.033, 10.77], [3.94, 4.664, 12.936], [0.616, 0.826, 12.259], [6.573, 4.87, 8.638], [2.074, 9.091, 7.723], [8.789, 1.394, 13.206], [3.148, 1.78, 12.34], [8.499, 10.354, 15.288], [5.632, 0.733, 15.998], [8.682, 1.376, 14.813], [6.244, 4.941, 7.031], [4.938, 7.596, 7.073], [1.471, 7.997, 8.718], [6.199, 8.6, 7.345], [1.042, 6.544, 6.194], [1.518, 5.007, 5.91], [0.704, 3.779, 6.63], [9.799, 9.375, 21.335], [3.04, 1.126, 16.659], [6.337, 6.553, 23.772], [9.837, 4.03, 23.583], [7.159, 6.713, 20.117], [8.087, 5.438, 24.065], [8.082, 9.317, 25.518], [4.709, 0.018, 21.884], [6.337, 4.029, 23.581], [7.858, 5.563, 21.934], [2.836, 6.553, 23.774], [1.348, 0.038, 15.507], [4.586, 5.439, 24.064], [1.085, 0.19, 24.05], [8.09, 6.878, 25.585], [8.974, 5.866, 19.567], [9.836, 1.31, 23.764], [0.591, 1.576, 18.137], [8.129, 8.524, 20.125], [1.048, 5.915, 18.201], [4.315, 5.509, 21.921], [4.584, 9.318, 25.522], [4.586, 6.878, 25.588], [1.29, 5.379, 22.016], [6.334, 9.281, 23.569], [4.584, 4.064, 25.534], [9.836, 6.556, 23.763], [4.584, 1.622, 25.579], [9.837, 9.284, 23.567], [6.337, 8.028, 25.155], [6.656, 3.661, 21.555], [8.1, 10.34, 21.995], [2.836, 9.279, 23.568], [9.858, 5.169, 21.313], [9.633, 2.647, 19.301], [5.813, 10.187, 19.445], [10.366, 7.363, 21.087], [1.085, 5.438, 24.063], [9.837, 8.026, 25.15], [1.087, 4.064, 25.535], [1.086, 1.622, 25.581], [0.544, 3.722, 20.378], [2.836, 8.027, 25.155], [2.835, 1.305, 23.763], [9.462, 7.843, 17.156], [2.554, 3.856, 21.371], [9.836, 2.772, 25.163], [6.336, 2.771, 25.161], [4.578, 3.01, 21.538], [1.334, 2.22, 16.056], [8.085, 4.064, 25.537], [5.243, 3.508, 15.761], [2.834, 4.029, 23.579], [6.025, 6.789, 15.931], [5.879, 4.956, 20.176], [4.584, 0.189, 24.049], [1.081, 6.877, 25.585], [6.336, 1.306, 23.767], [1.327, 0.474, 19.668], [6.404, 9.531, 21.248], [8.086, 1.622, 25.583], [4.422, 1.312, 20.388], [1.082, 10.237, 21.733], [6.541, 1.957, 20.414], [2.46, 1.961, 20.619], [1.085, 9.317, 25.521], [10.26, 7.29, 18.82], [8.086, 0.192, 24.049], [7.695, 2.375, 18.36], [5.981, 8.84, 17.126], [4.686, 10.42, 17.59], [2.836, 2.771, 25.159], [5.259, 1.951, 18.49], [3.68, 5.434, 16.593], [7.368, 2.341, 15.051], [8.565, 3.445, 20.896], [2.777, 7.894, 21.373], [6.176, 7.47, 17.089], [0.718, 4.625, 17.777], [3.256, 10.458, 19.181], [7.657, 4.645, 16.398], [5.176, 1.669, 13.632], [9.742, 0.744, 20.106], [3.339, 9.333, 16.399], [1.696, 3.876, 17.206], [10.357, 8.372, 14.764], [2.541, 10.412, 16.14], [0.587, 9.085, 19.318], [4.465, 1.396, 12.507], [8.348, 10.113, 17.853], [2.298, 6.018, 14.545], [6.522, 6.762, 18.231], [6.531, 2.106, 19.016], [5.705, 7.713, 21.057], [3.463, 4.922, 19.854], [4.636, 8.6, 10.813], [4.56, 5.16, 20.625], [9.936, 4.113, 17.839], [6.066, 8.953, 14.375]]}, "structure_after_r2SCAN": {"cell_angstrom": [10.5, 10.5, 31.0], "elements": "O O Si O Si O O O O O Si Si O O O O O O O Si O O Si O O O O O Si O O O O Si O Si O Si O O Si O O O Si O O O Si O Si Si Si Si Si O O O O O O O O O Si Si Si Si O Si O Si Hf O O O Hf Hf O O O O O O Hf Hf O O O O O O O O O O O O O O O Hf Hf O O Hf Hf O O Hf Hf O O O Hf O O Hf Hf Hf O Hf O O O O O Hf O O Hf Hf O Hf O O O O Hf Hf O O Hf Hf O Ba O O Ba B B O Ba O O O O Ba B O B Ba O O B O O O B O Ba", "tags": "000100110111100000111011001101010000010101100100101111111100111110000000112212212121222121111221222222112111122221221122112121122211211112121112111111111111111111111111111", "positions_angstrom": [[3.497, 2.172, 6.51], [4.709, 10.22, 8.837], [0.591, 2.062, 8.872], [7.372, 2.532, 9.578], [2.102, 1.363, 6.52], [1.678, 7.81, 5.412], [1.317, 2.148, 10.299], [2.083, 3.436, 14.453], [9.574, 1.588, 8.528], [8.864, 0.711, 10.752], [6.028, 3.399, 9.443], [10.287, 4.751, 11.611], [5.458, 3.779, 10.901], [1.025, 2.388, 5.855], [9.637, 4.157, 6.603], [4.038, 8.484, 6.064], [7.383, 0.137, 8.479], [5.687, 0.768, 6.67], [5.027, 0.604, 11.498], [2.337, 4.77, 13.534], [10.41, 5.715, 10.292], [10.448, 8.305, 9.145], [4.26, 10.153, 10.402], [9.779, 3.207, 11.34], [1.365, 6.654, 7.793], [8.922, 6.267, 8.224], [8.319, 7.179, 10.653], [2.305, 7.7, 10.061], [2.509, 8.99, 6.17], [9.832, 2.356, 15.298], [2.26, 10.498, 5.645], [2.667, 10.419, 10.647], [4.19, 7.248, 8.441], [8.236, 1.189, 9.347], [9.948, 6.637, 5.877], [6.011, 10.142, 7.811], [7.526, 5.428, 6.183], [3.887, 7.378, 10.019], [5.747, 3.474, 6.585], [8.052, 7.717, 13.272], [4.978, 2.168, 7.125], [9.083, 5.429, 12.503], [1.236, 4.7, 12.3], [4.911, 2.234, 8.768], [9.001, 5.64, 6.732], [6.429, 5.857, 12.224], [5.216, 6.1, 6.545], [1.629, 1.094, 8.069], [9.644, 1.654, 11.839], [0.963, 3.523, 8.232], [5.032, 5.096, 11.788], [9.529, 6.907, 9.579], [5.655, 2.324, 15.028], [1.938, 1.168, 11.405], [7.94, 6.58, 12.164], [4.264, 6.029, 10.726], [3.92, 4.72, 12.898], [0.564, 0.883, 12.25], [6.573, 4.87, 8.638], [2.074, 9.091, 7.723], [8.648, 1.607, 13.055], [3.117, 1.812, 12.315], [8.406, 10.52, 15.078], [5.508, 0.921, 15.84], [8.592, 1.561, 14.659], [6.244, 4.941, 7.031], [4.938, 7.596, 7.073], [1.471, 7.997, 8.718], [6.199, 8.6, 7.345], [1.042, 6.544, 6.194], [1.518, 5.007, 5.91], [0.704, 3.779, 6.63], [9.557, 9.647, 21.074], [2.89, 1.257, 16.481], [6.098, 6.849, 23.505], [9.598, 4.326, 23.315], [6.927, 6.969, 19.842], [7.848, 5.733, 23.797], [7.844, 9.612, 25.251], [4.485, 0.3, 21.631], [6.098, 4.324, 23.313], [7.613, 5.844, 21.666], [2.598, 6.848, 23.506], [1.16, 0.158, 15.392], [4.348, 5.734, 23.797], [0.846, 0.486, 23.783], [7.851, 7.174, 25.317], [8.748, 6.127, 19.294], [9.597, 1.605, 23.497], [0.408, 1.84, 17.922], [7.878, 8.785, 19.889], [0.842, 6.181, 17.894], [4.06, 5.804, 21.648], [4.345, 9.613, 25.255], [4.348, 7.173, 25.32], [1.057, 5.677, 21.754], [6.095, 9.577, 23.301], [4.346, 4.36, 25.266], [9.598, 6.851, 23.495], [4.346, 1.918, 25.312], [9.598, 9.58, 23.299], [6.099, 8.323, 24.888], [6.418, 3.931, 21.299], [7.868, 10.619, 21.732], [2.598, 9.574, 23.301], [9.623, 5.452, 21.061], [9.404, 2.922, 19.059], [5.599, 10.446, 19.212], [10.11, 7.627, 20.827], [0.847, 5.734, 23.796], [9.598, 8.321, 24.882], [0.848, 4.36, 25.268], [0.847, 1.917, 25.314], [0.314, 4.02, 20.121], [2.598, 8.323, 24.888], [2.597, 1.6, 23.496], [9.194, 8.048, 16.94], [2.313, 4.157, 21.095], [9.598, 3.067, 24.895], [6.097, 3.066, 24.893], [4.338, 3.311, 21.268], [1.216, 2.384, 15.942], [7.846, 4.359, 25.269], [5.17, 3.717, 15.598], [2.596, 4.324, 23.312], [5.884, 7.044, 15.641], [5.644, 5.22, 19.926], [4.346, 0.484, 23.781], [0.843, 7.172, 25.317], [6.097, 1.601, 23.499], [1.12, 0.734, 19.45], [6.174, 9.78, 21.008], [7.847, 1.918, 25.316], [4.184, 1.591, 20.139], [0.839, 10.518, 21.485], [6.303, 2.226, 20.171], [2.224, 2.25, 20.368], [0.846, 9.612, 25.254], [10.058, 7.53, 18.57], [7.847, 0.487, 23.782], [7.475, 2.64, 18.126], [5.836, 9.054, 16.907], [4.509, 10.6, 17.394], [2.597, 3.066, 24.891], [5.036, 2.19, 18.247], [3.578, 5.598, 16.477], [7.299, 2.515, 14.968], [8.334, 3.721, 20.642], [2.564, 8.195, 21.096], [6.0, 7.687, 16.82], [0.536, 4.869, 17.516], [3.035, 10.682, 18.997], [7.531, 4.942, 16.126], [5.198, 1.863, 13.488], [9.52, 1.03, 19.856], [3.13, 9.444, 16.303], [1.538, 4.101, 17.021], [10.314, 8.5, 14.625], [2.353, 10.527, 16.009], [0.329, 9.355, 19.074], [4.449, 1.484, 12.436], [8.156, 10.362, 17.633], [2.167, 6.108, 14.385], [6.267, 6.938, 17.96], [6.307, 2.367, 18.772], [5.467, 7.967, 20.778], [3.234, 5.225, 19.572], [4.616, 8.611, 10.812], [4.328, 5.443, 20.361], [9.753, 4.358, 17.571], [6.155, 9.223, 14.15]]}, "run_times": ["melt and quench of 2 cells with the learned potential PET-MAD, 64 runs (171 atoms): 2,115 to 7,243 s each on 4 vCPUs (AMD EPYC, Intel Xeon).", "r²SCAN relaxation, 126 runs (171 atoms): 145 to 894 s each on 16 vCPUs (AMD EPYC, Intel Xeon).", "HSE06 single point, 4 runs (171 atoms): 556 to 896 s each on 16 vCPUs (AMD EPYC, Intel Xeon)."]}